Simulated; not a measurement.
{"fragment": "CH3C(CH)CHC(CH2)CH3", "formula": "C7H10", "face": "Ru(10-15)", "about": "Part of a network of reactions for the thermal atomic layer deposition of Ru on itself. The slab was cut from the crystal at rev-vdW-DF2's lattice (a = 2.711, c = 4.276 Å), and is 7.2 Å thick, with its lowest 50% of atoms held. It has narrow (0001) terraces, between steps of both close-packed sorts. In rev-vdW-DF2's tests of this slab with Cl, CO and an adatom, a finer k-mesh than the energies' moved an energy of adsorption by up to 0.01 eV (0.6%), a wider cell (where the site was the same) by 0.01 eV (0.6%), and more held layers by 0.13 eV (7.0%), where the percentages are of those energies' mean size.", "method": "Plane-wave PAW DFT. rev-vdW-DF2 made the structures and vibrations, from starts that learned potentials proposed, and r²SCAN+rVV10, optB88-vdW and RPBE are single points on those structures. optB88-vdW is close kin to rev-vdW-DF2, so their agreement shows little, and RPBE has no dispersion, so it binds large fragments too weakly. A star marks what is adsorbed. Each fragment is alone in its cell on a clean face, where a film that grows is crowded and rough. Energies are electronic, with no zero-point energy unless they say so. The slab is Ru80, with its lowest 40 atoms held, in a cell of 1.35 nm² by 25 Å, with a dipole correction. Its k-mesh is 2×2 shifted for structures and 3×3 for energies, which are extrapolated from a Gaussian smearing of 0.2 eV. Each energy had a search for lower electronic states. rev-vdW-DF2's also tested for a magnet, and the other methods have spin only where it found one. Free molecules and solids were relaxed in rev-vdW-DF2 too, in cells and meshes of their own, and each method has one cutoff for them and the slab. Atoms count as bonded within 1.22 times the sum of their covalent radii plus 0.1 Å, and hollows of different stacking aren't told apart. Wavenumbers are with the slab held still, so by the reduced mass the stretch of a bond to one of its atoms is too low, by up to about half where that atom is much the lighter.", "search": "The learned potential PET-MAD relaxed 112 starts, which were made by docking it at random sites. It then tried 96 changes to the lowest. Another learned potential relaxed 144 more starts. DFT relaxed 5 of the proposed structures.", "known_errors": ["Against 9 binding energies of H, O and small molecules on Ru, Rh and Ir, derived from measurements, the mean absolute error was 0.33 eV (29% of the mean size) in rev-vdW-DF2, 0.49 (43%) in r²SCAN+rVV10, 0.33 (29%) in optB88-vdW and 0.29 (25%) in RPBE. In rev-vdW-DF2, all of them were too strong. RPBE's error is mostly that of NH₃ and two alkanes, which it binds too weakly or not at all. In rev-vdW-DF2, 7 differences between them of over 0.2 eV (0.61 on average) were 25% off, and 100% had the right sign. So rev-vdW-DF2 missed our pass mark (0.2 eV and 25%, with differences under 50% off and 85% right in sign). Trends between faces are barely tested. No measured case had a halogen, a precursor or a large ligand, or was on Mo or a compound.", "A random 75 early fragments were searched again, about three times as hard and from another seed. In rev-vdW-DF2 that found a state over 0.1 eV lower (3% of a mean formation energy) in 6 of them, by at most 0.8 eV. The larger ones among them had had about 50 to 65 starts on PET-MAD, where later ones have 112."], "first_starts_that_became_something_else_on_PET-MAD": {"cyclo[C(CH3)CH2CHC(CH3)CH]*": 1, "CH3C(C)CHC(CH2)CH3* + H*": 1, "CH3C(CH)CC(CH2)CH3* + H*": 1, "cyclo[C(CH3)CH(C(CH2)(CH3))CH]*": 1, "others": 1}, "formation_energy_eV": {"reaction": "7 CH4(g) → CH3C(CH)CHC(CH2)CH3* + 9 H2(g)", "rev-vdW-DF2": 4.16, "r²SCAN+rVV10": 4.6, "optB88-vdW": 4.35, "RPBE": 6.93, "range": "2.77 eV, 55% of their mean size (0.44 eV without RPBE)", "signs": "agree"}, "in_rev-vdW-DF2": {"bonded": "C to 3 Ru; H to 1 Ru; C to 1 Ru (×2); C to 2 Ru (×2)", "bonds_to_the_slab_Å": {"C1–Ru(s)": [2.1, 2.17, 2.17], "H2–Ru(s)": [1.78], "C3–Ru(s)": [2.27], "C8–Ru(s)": [2.34, 2.4], "C10–Ru(s)": [2.14], "C11–Ru(s)": [2.26, 2.47]}, "own_bonds_Å": {"C1–H2": 1.24, "C1–C3": 1.48, "C3–C4": 1.52, "C3–C8": 1.46, "C8–C10": 1.45, "C10–C11": 1.44, "C10–C14": 1.51}, "bader_charge_e": -0.78, "bader_charges_e": {"C1": -0.45, "C3": -0.07, "C4": 0.02, "C8": -0.16, "C10": -0.08, "C11": -0.21, "C14": 0.03}, "work_function_eV": {"clean": 4.87, "with_it": 4.26}, "d_band_centre_of_the_bonded_atoms_when_clean_eV": -1.43, "largest_move_of_a_slab_atom_Å": 0.12, "wavenumbers_cm-1": "82 101 137 172 181 184 202 246 259 313 333 367 401 442 495 526 542 627 686 768 817 846 888 946 973 986 1006 1020 1109 1198 1240 1313 1341 1356 1363 1393 1406 1410 1413 1432 1433 1761 2848 2888 2918 2920 2948 2986 2990 3020 3063", "poses_and_their_eV_above_it_on_the_structures_mesh": [["C to 3 Ru; H to 1 Ru; C to 1 Ru (×2); C to 2 Ru (×2)", 0.0], ["C to 3 Ru; C to 1 Ru (×3); C to 2 Ru; H to 1 Ru", 0.02], ["C to 3 Ru; H to 1 Ru; C to 1 Ru (×4)", 0.05], ["C to 3 Ru; C to 1 Ru (×4)", 0.06]], "structure_Å": "C1 0.00 0.00 0.17; H2 -1.07 0.05 0.80; C3 0.92 -0.54 1.20; C4 0.38 -1.66 2.08; H5 1.20 -2.20 2.58; H6 -0.20 -2.39 1.50; H7 -0.27 -1.23 2.86; C8 2.05 0.20 1.76; H9 2.72 -0.45 2.35; C10 2.31 1.60 2.02; C11 1.43 2.67 1.61; H12 1.66 3.65 2.08; H13 0.36 2.48 1.49; C14 3.52 1.91 2.87; H15 3.89 2.93 2.67; H16 4.34 1.21 2.68; H17 3.25 1.86 3.94; Ru(s) 0.15 1.35 -1.42; Ru(s) 0.43 -1.36 -1.47; Ru(s) -1.96 -0.24 -0.71; Ru(s) 2.70 -1.08 -0.09; Ru(s) 2.49 1.65 -0.11; Ru(s) 2.09 4.31 -0.12"}, "run_times": ["a search for a fragment's poses with the learned potential PET-MAD (97 atoms): 929 s on 16 vCPUs (AMD EPYC).", "relaxations with a learned potential, and not DFT (97 atoms): 34 s on one shared H100.", "rev-vdW-DF2 relaxation of a slab, 6 runs (80 to 97 atoms): 45 to 410 s each on 16 vCPUs (AMD EPYC, Intel Xeon).", "rev-vdW-DF2 single point on a slab, with a search for lower electronic states, 4 runs (80 to 97 atoms): 31 to 1,719 s each on 16 vCPUs (AMD EPYC, Intel Xeon).", "r²SCAN+rVV10 single point on a slab, with a search for lower electronic states, 2 runs (80 to 97 atoms): 170 to 801 s each on 16 vCPUs (AMD EPYC, Intel Xeon).", "optB88-vdW single point on a slab, with a search for lower electronic states, 2 runs (80 to 97 atoms): 45 to 159 s each on 16 vCPUs (AMD EPYC, Intel Xeon).", "RPBE single point on a slab, with a search for lower electronic states, 2 runs (80 to 97 atoms): 39 to 99 s each on 16 vCPUs (AMD EPYC).", "rev-vdW-DF2 force constants of an adsorbate by finite differences in the DFT code, 3 runs (97 atoms): 681 to 1,868 s each on 16 vCPUs (AMD EPYC, Intel Xeon)."]}